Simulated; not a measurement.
{"formula": "CrCo", "space_group": "Pm-3m", "property": "Bader charges", "method": {"name": "r²SCAN, with Bader's analysis of the density", "program": "our DFT code", "known_error": "In our tests on over 100 crystals, our DFT code's and VASP's mean charges of an element differed by 0.01 e in the median, and by about 0.3 e at most, in perchlorates, where our DFT code's match a calculation with all the electrons."}, "notes": ["A Bader charge is not an oxidation state: in a salt it's usually smaller, and in an alloy it also counts how the atoms share the space.", "Our own script averages the atoms' charges, and gives any maximum of the density on a bond between two like atoms of a non-metal or metalloid to those atoms.", "Electrons between the atoms, as in an electride, count as an atom's unless the density has a maximum there.", "The remaining notes are on the crystal's structure and ground state.", "r²SCAN puts the magnetic metals Cr, Fe and Co too low in energy beside many of their compounds, so one that has been made can seem unstable, most of all where that element is among its competing phases.", "r²SCAN can give a metal moments that are too large, or that the real one lacks, and can choose the wrong order."], "caution": "The crystal's structure or ground state is in some doubt; see the notes after the results.", "structure": {"cell": {"a": 2.835}, "sites": [["Cr", "1a", 0, 0, 0], ["Co", "1b", 0.5, 0.5, 0.5]], "relaxed_in": "r²SCAN", "starting_structure": "a calculated one from the Open Quantum Materials Database"}, "values": {"mean_charges_e": {"Cr": 0.63, "Co": -0.63}, "mean_basin_volumes_Å3": {"Cr": 10.2, "Co": 12.6}}, "ground_state": {"method": "r²SCAN", "program": "our DFT code", "energy_above_hull_meV_per_atom": 179, "magnetic_order": "ferromagnetic"}, "notes_on_the_results": {"notes": ["The remaining notes are on the crystal's structure and ground state.", "The crystal's relaxation moved far from the starting structure.", "The crystal's relaxation began in space group Pmma with 4 atoms in the primitive cell, and ended within 0.03 Å of the higher symmetry of space group Pm-3m."]}, "run_times": {"this_property": ["Our DFT code, r²SCAN single point with Bader charges (4 atoms, 4,608 k-points, spin-polarised): 2.2 min on 4 vCPUs (Intel Xeon)."]}}